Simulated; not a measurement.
{"formula": "Cr6C3N", "space_group": "R3", "property": "magnetic ground state among collinear orders", "method": {"name": "r²SCAN", "program": "dft", "known_error": "On metals of V to Ni other than oxides and halides in our tests, it told rightly whether a magnet has a net moment or is an antiferromagnet in 82 of 96, made strong magnets' net moments 14% too large on average, and gave moments to 13 of 22 that have no magnetic order. Its competing phases and elements may have used any of our builds. Put on one zero, their energies agreed within 0.13 meV per atom in nine of ten, but about one magnetic run in fifty ended in another state."}, "notes": ["The moments are spins alone, and a site's is that within a sphere whose radius is about 0.4 of its atom's shortest bond.", "A label such as Cr1 counts that element's sites, in the structure's order.", "Moments that are too large can reverse the polarisation's sign, as they do in iron.", "In our tests r²SCAN made most magnetic metals' net moments too large, a few by over half. A weak moment can be several times too large, and even a large one may not be real.", "r²SCAN puts the magnetic metals Cr, Fe and Co too low in energy beside many of their compounds, so this crystal's energy above the hull may be too high."], "caution": "Some of these results are doubtful; see the notes after them.", "values": {"magnetic_order": "ferrimagnetic", "kind_of_order_is_decided_in_this_method": true, "net_moment_μB_per_formula_unit": 3.04, "magnetisation_T": 0.36, "site_moments_μB": {"Cr1": [1.48, -1.68], "Cr2": [1.58, 1.45, -1.59], "C1": -0.07, "C2": -0.06, "C3": -0.07, "N": -0.03}, "spin_polarisation_at_fermi_level_percent": -13, "list_of_orders": [{"order": "the ground state's order (spins opposed in 2/3 of the Cr2–Cr2 pairs at 2.68 Å, 2/3 of the Cr1–Cr2 pairs at 2.79 Å, 4/9 at 2.86 Å, none at 2.89 Å and 1/3 at 3.99 Å)", "energy_meV_per_magnetic_atom": -87}, {"order": "spins opposed in 2/3 of the Cr2–Cr2 pairs at 2.68 Å, 2/3 of the Cr1–Cr2 pairs at 2.79 Å, 2/3 at 2.86 Å, 2/3 at 2.89 Å and none at 3.99 Å", "energy_meV_per_magnetic_atom": -80}, {"order": "spins opposed in 2/3 of the Cr2–Cr2 pairs at 2.68 Å, half of the Cr1–Cr2 pairs at 2.79 Å, 1/3 at 2.86 Å, all at 2.89 Å and half at 3.99 Å", "energy_meV_per_magnetic_atom": -63}, {"order": "parallel spins (0.6 to 1.8 μB on Cr)", "energy_meV_per_magnetic_atom": 0}, {"order": "spins opposed in none of the Cr2–Cr2 pairs at 2.68 Å, all of the Cr1–Cr2 pairs at 2.79 Å, all at 2.86 Å, all at 2.89 Å and all at 3.99 Å (0.8 μB on Cr)", "energy_meV_per_magnetic_atom": 80}]}, "structure": {"cell": {"a": 4.933, "c": 13.908}, "sites": [["Cr", "9b", 0.0153, 0.3532, 0], ["Cr", "9b", 0.0193, 0.6658, 0.5006], ["C", "3a", 0, 0, 0.2385], ["C", "3a", 0, 0, 0.4273], ["C", "3a", 0, 0, 0.9288], ["N", "3a", 0, 0, 0.7391]], "relaxed_in": "r²SCAN", "starting_structure": "a calculated one from the Alexandria database"}, "ground_state": {"method": "r²SCAN", "program": "dft", "energy_above_hull_meV_per_atom": 110}, "notes_on_the_results": {"notes": ["By their coarse meshes of k-points, the list's energies can be several meV off.", "The polarisation is averaged over about 0.1 eV, and is negative since it favours the minority spin.", "Another structure of this formula, one from the Materials Project in space group C2/m, lies 30 meV per atom below the crystal.", "Spins are opposed in 2/3 of the Cr2–Cr2 pairs at 2.68 Å and in 2/3 of the Cr1–Cr1 pairs at 2.70 Å. The pairs that N bridges at over 140° are Cr–N–Cr at 3.97 Å (170°), all parallel.", "This is the lowest state found from 37 collinear starts. The list's distances and energies, per Cr, are from rougher runs with fewer k-points, on one structure close to the final one. With the two compared states relaxed and with the full k-points, this state lies 83 meV per Cr below parallel spins. The list leaves out further states, from −62 up.", "By our own fit to the orders' energies, the couplings compete. So a non-collinear order, which this search leaves out, is likely to be lower.", "In its magnetic order, a distortion strains the crystal by up to 0.4% and shifts atoms by up to 0.05 Å, which is averaged out in the structure that is given. Before that averaging, 1/3 of Cr1 has 1 N at 1.93 Å and 2/3 has 1 N at 1.96 Å."]}}